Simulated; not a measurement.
{"formula": "NaScGe2O6", "space_group": "C2/c", "property": "electric field gradients and quadrupole couplings", "method": {"name": "r²SCAN", "program": "dft", "known_error": "In our tests on 74 crystals, 83 quadrupole couplings of various elements lay typically 10% from the measured ones, and within 25% four times in five, though small ones can be far off."}, "notes": ["The gradients are for atoms at rest. Vzz is the tensor's principal value of largest size. A coupling is the size of eQVzz/h, for the isotope's tabulated quadrupole moment Q (Stone, IAEA, INDC(NDS)-0833, 2021). A site's number counts its element's sites in the structure's order.", "The remaining notes are on the crystal's structure and ground state.", "The gap in r²SCAN is typically 20 to 30% too narrow, by our tests."], "values": {"sites": {"Na": {"Vzz_1e21_V_per_m2": 1.18, "asymmetry": 0.22, "Vzz_axis": "at 79° to its shortest bond (to O)", "isotope": "23Na", "quadrupole_coupling_size_MHz": 2.96, "highest_NQR_line_MHz": 1.49}, "Sc": {"Vzz_1e21_V_per_m2": -1.1, "asymmetry": 0.46, "isotope": "45Sc", "quadrupole_coupling_size_MHz": 5.87, "highest_NQR_line_MHz": 1.23}, "Ge": {"Vzz_1e21_V_per_m2": -7.06, "asymmetry": 0.29, "isotope": "73Ge", "quadrupole_coupling_size_MHz": 33.4, "highest_NQR_line_MHz": 5.54}, "O1": {"Vzz_1e21_V_per_m2": 9.08, "asymmetry": 0.17, "isotope": "17O", "quadrupole_coupling_size_MHz": 5.62, "highest_NQR_line_MHz": 1.68}, "O2": {"Vzz_1e21_V_per_m2": 11.6, "asymmetry": 0.45, "isotope": "17O", "quadrupole_coupling_size_MHz": 7.15, "highest_NQR_line_MHz": 2.07}, "O3": {"Vzz_1e21_V_per_m2": 9.3, "asymmetry": 0.04, "isotope": "17O", "quadrupole_coupling_size_MHz": 5.76, "highest_NQR_line_MHz": 1.73}}}, "structure": {"cell": {"a": 10.213, "b": 9.132, "c": 5.583, "beta": 107.47}, "sites": [["Na", "4e", 0, 0.1977, 0.25], ["Sc", "4e", 0, 0.599, 0.25], ["Ge", "8f", 0.2107, 0.0917, 0.7586], ["O", "8f", 0.1104, 0.4185, 0.1379], ["O", "8f", 0.1397, 0.0088, 0.9773], ["O", "8f", 0.1408, 0.2635, 0.6882]], "relaxed_in": "r²SCAN", "starting_structure": "a measured one from the Crystallography Open Database"}, "ground_state": {"method": "r²SCAN", "program": "dft", "energy_above_hull_meV_per_atom": 0, "magnetic_order": "none"}, "run_times": {"this_property": ["r²SCAN single point with electric field gradients (20 atoms, 168 k-points): 8 s on 16 vCPUs (AMD EPYC)."]}}